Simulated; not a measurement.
{"formula": "Ca2FeRhO6", "space_group": "P-1", "property": "surface energy and work function", "of": {"face": "(0 0 1)", "termination": "half a plane of Fe, with O at 0.80 Å beneath it as cut"}, "method": {"name": "r²SCAN on a slab", "program": "dft", "known_error": "In our r²SCAN tests on four faces of Fe and Ni, work functions were 0.25 to 1.0 eV too low, and Fe's mean surface energy matched measurement; other magnets' are untested."}, "notes": ["The slab was started in the crystal's magnetic order, and no other was tried at the face.", "The surface stress is rough: in our test on one face of a metal, it went from 0.8 to 1.9 N/m with the mesh and the thickness.", "The moments are sizes, for each element's outermost atoms, however deep those lie. Each is within a sphere whose radius is about 0.4 of its atom's shortest bond, so a change in that bond at the face changes the value by that alone.", "The cut leaves half of one plane on each side, and a face that ends in a whole plane can have very different values.", "The cut breaks 15.8 Ca–O (2.34 to 2.77 Å) and 11.9 Fe–O (1.88 to 2.01 Å) bonds per nm², for the two new faces together.", "The slab's atoms weren't shaken in DFT, so any distortion that orders the orbitals at the face may have been missed. In our tests with a U on six faces whose ions have a choice of orbitals, shaking lowered two surface energies, by 12 and 23%.", "The slab is bare and stoichiometric. A learned potential (PET-OMat) chose its cut and starting positions, from which r²SCAN relaxed it, with its middle held. A reconstruction may have been missed, and no other thickness was tried.", "The remaining notes are on the crystal's structure and ground state.", "Without a U, r²SCAN can turn an insulating oxide or halide with moments into a metal.", "r²SCAN can give a metal moments that are too large, or that the real one lacks, and can choose the wrong order."], "caution": "Some of these results are doubtful; see the notes after them.", "values": {"surface_energy_J_per_m2": 1.27, "work_function_eV": 4.39, "tensile_surface_stress_averaged_over_directions_N_per_m": -1.2, "outer_atoms_move_out_from_slab_middle_A": {"Fe": -0.38}, "moment_within_spheres_of_topmost_atoms_μB": {"Fe": 3.29, "Rh": 0.82}, "their_moment_within_spheres_in_the_crystal_μB": {"Fe": 3.1, "Rh": 0.75}}, "structure": {"cell": {"a": 5.351, "b": 5.4, "c": 9.285, "alpha": 74.02, "beta": 73.58, "gamma": 61.05}, "sites": [["Ca", "2i", 0.1319, 0.1226, 0.6137], ["Ca", "2i", 0.3566, 0.3963, 0.8642], ["Fe", "1a", 0, 0, 0], ["Fe", "1h", 0.5, 0.5, 0.5], ["Rh", "2i", 0.2598, 0.2435, 0.2434], ["O", "2i", 0.1188, 0.5844, 0.0908], ["O", "2i", 0.1339, 0.6611, 0.6451], ["O", "2i", 0.2312, 0.0232, 0.1108], ["O", "2i", 0.2967, 0.4522, 0.3716], ["O", "2i", 0.3182, 0.871, 0.8427], ["O", "2i", 0.4041, 0.8905, 0.3914]], "relaxed_in": "r²SCAN", "starting_structure": "a calculated one from the Alexandria database", "slab": {"atoms": 80, "thickness_A": 17.6, "surface_cell": {"a": 5.46, "b": 9.26, "gamma": 90.6}}}, "ground_state": {"method": "r²SCAN", "program": "dft", "energy_above_hull_meV_per_atom": 55, "magnetic_order": "ferrimagnetic", "kind_of_order_is_decided_in_this_method": false}, "notes_on_the_results": {"notes": ["Relaxed in a learned potential, the crystal itself gains a little by distorting, which may have lowered this surface energy by up to 0.10 J/m².", "In r²SCAN+U (U = 2.5 eV on Fe) the crystal is a metal. Here it's relaxed and cut without the U, which our slabs keep only for closed shells, or for magnets with a clear gap. The slab's d or f electrons may still have settled in other orbitals than the crystal's, which isn't checked directly.", "The remaining notes are on the crystal's structure and ground state.", "The crystal's relaxation began in space group R-3 with 10 atoms in the primitive cell, and didn't keep that symmetry.", "Another structure of this formula, one from Alexandria in space group P2_1/c, lies 17 meV per atom below the crystal.", "The magnetic order is undecided, since the states that were compared may fill their orbitals differently.", "The ground state leaves out spin–orbit coupling, which is strong on Rh, and can change or remove the moments, and with them the order and any gap."]}, "run_times": {"this_property": ["The learned potential PET-OMat, first guess at the structure, which DFT may not use (40 atoms): 9 s on 4 vCPUs (AMD EPYC).", "The learned potential PET-OMat, screening and relaxations of candidate slabs, 6 runs: from 10 s (at most 96 atoms) to 9.8 min (at most 157 atoms, 9 faces) on 16 vCPUs, summing to 22 min.", "r²SCAN relaxation in a fixed cell, 4 runs (spin-polarised, cell with vacuum): from 3.3 min (80 atoms, 28 k-points, 7 steps) to 12 min (120 atoms, 16 k-points, 10 steps) on 16 vCPUs, summing to 28 min.", "r²SCAN single point, 7 runs (spin-polarised): from 2.3 min (40 atoms, 504 k-points) to 12 min (80 atoms, 40 k-points, cell with vacuum) on 16 vCPUs, summing to 40 min.", "Together these used 24 vCPU-hours.", "These runs were for 4 cuts of its faces together."]}}